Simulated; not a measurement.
{"formula": "Pb7SnTe8", "space_group": "Fm-3m", "property": "vacancy", "of": {"defect": "Sn vacancy", "charge": 0}, "method": {"name": "r²SCAN+rVV10 supercell, relaxed in a fixed cell", "program": "dft", "known_error": "In 25 pure metals the vacancy's energy was 0.3 eV from the measured one on average and up to 1.1 eV off, and five vacancies other than O's in compounds with a gap were 0.2 to 1.1 eV too low; no alloy or metallic compound was checked, and of magnetic compounds only two oxides, whose O vacancies were 0.3 and 0.9 eV too high."}, "notes": ["It is in a supercell of 64 atoms that repeats every 12.9 Å.", "In the compound the chemical potential of Sn is at most its element's, and wherever it is lower, the vacancy costs less by as much.", "This functional tends to spread holes that may really be localised, with a distortion and a deep level, and no starting structure was made to localise a single one.", "Only the neutral defect was calculated, though in a crystal with a gap a charged one may cost less.", "The values leave out spin–orbit coupling.", "The remaining notes are on the crystal's structure and ground state.", "Without spin–orbit coupling, the gap in r²SCAN+rVV10 of a compound of Pb, Bi or Po can be far wider than the real one, as it is in PbTe and Bi₂Te₃.", "With spin–orbit coupling a gap in r²SCAN+rVV10 is usually too narrow, so it needn't be nearer the real one than the gap without."], "caution": "Some of these results are doubtful; see the notes after them.", "structure": {"cell": {"a": 12.943}, "sites": [["Pb", "4a", 0, 0, 0], ["Pb", "24d", 0, 0.25, 0.25], ["Sn", "4b", 0.5, 0.5, 0.5], ["Te", "8c", 0.25, 0.25, 0.25], ["Te", "24e", 0.2527, 0, 0]], "relaxed_in": "r²SCAN+rVV10", "starting_structure": "an ordered model of a disordered alloy, made by putting other elements into a structure from the Materials Project or the Crystallography Open Database and relaxing it with the learned potential PET-OMat"}, "values": {"formation_energy_with_its_atom_put_in_its_element_eV": 0.88, "the_same_with_no_atom_moved_eV": 1.17, "element_as": "grey Sn (space group Fd-3m)", "change_of_net_moment_muB": 0.0}, "ground_state": {"method": "r²SCAN+rVV10", "program": "dft", "energy_above_hull_meV_per_atom": 2, "magnetic_order": "none"}, "notes_on_the_results": {"notes": ["Relaxing moves the nearest atoms: 6 Te by 0.04 Å outwards.", "The crystal's gap in r²SCAN+rVV10 is 0.59 eV, and the vacancy leaves 2.0 holes in the valence band or near it. Electrons or holes crowd the band of so small a cell, and an estimate of that, 0.93 eV, has been taken off the energy. Even so, the vacancy's energy can lie 0.5 eV from a lone one's.", "A learned potential (PET-OMat) gave DFT its first guess, and found no other low minimum by pushing the atoms around this vacancy. A further starting structure for DFT had a new bond between two of the vacancy's anions. That gave no clearly lower form. Also relaxed: the same site from a starting structure with bonded anions, 0.99 eV higher (its largest move is Te's 0.81 Å and its shortest new contact is Te–Te at 3.02 Å)."]}, "run_times": {"this_property": ["The learned potential PET-OMat, relaxations of a supercell with a vacancy (63 atoms, 1 defect position): 36 s on 16 vCPUs (AMD EPYC).", "r²SCAN+rVV10 relaxation in a fixed cell, 3 runs (4 k-points): from 27 s (63 atoms, 4 steps) to 58 s (63 atoms, 8 steps) on 16 vCPUs (AMD EPYC), summing to 1.9 min.", "r²SCAN+rVV10 single point, 5 runs (63 atoms): from 31 s (3×3×3 k-mesh) to 62 s (4 k-points, spin-polarised) on 16 vCPUs (AMD EPYC), summing to 3.5 min.", "r²SCAN+rVV10 single point, 3 runs: from 7 s (16 atoms, 16 k-points) to 61 s (63 atoms, 4 k-points) on 4 vCPUs, summing to 78 s.", "Together these used 1.7 vCPU-hours.", "Its runs, timed or not, include those on the perfect crystal, but not any shared ones behind its element's energy."]}}